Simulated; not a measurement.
{"formula": "Y2(CO3)2(C2O4)·2H2O", "space_group": "Cmcm", "property": "phonon spectrum", "method": {"name": "harmonic phonons by finite displacements in r²SCAN+rVV10", "program": "Our DFT code for the forces and phonopy 4.13 for the interpolation, with our own scripts for the force constants and sums", "known_error": "In our tests of r²SCAN, 11 of 136 crystals with a measured structure had an imaginary mode, and in 7 crystals whose lowest mode was at 20i to 73i cm⁻¹, VASP's lay within 9 cm⁻¹ of it."}, "notes": ["The force constants are from frozen waves at 6 distinct wavevectors, on a superlattice that is at least 15 Å across.", "The LO–TO splitting is from Born charges and ε∞ found by perturbation theory in our DFT code with r²SCAN.", "The optical frequencies at Γ are without the shift of the longitudinal modes.", "The zone's boundary is listed only where a wave doubles the cell.", "The dispersion's lines are in the reciprocal axes of the conventional cell, and run from Γ up to the wave that doubles the primitive cell. A point with * is interpolated, which is least sure for the lowest branches, and can make a real mode imaginary. At ζ = 0 the longitudinal modes have their shift for that direction. Only the lowest and the highest modes are listed, and … stands for the rest.", "A negative frequency is an imaginary one.", "Wavevectors q are in the reciprocal axes of the conventional cell.", "The remaining notes are on the crystal's structure and ground state.", "The gap in r²SCAN+rVV10 is typically 20 to 30% too narrow, by our tests."], "caution": "Some of these results are doubtful; see the notes after them.", "structure": {"cell": {"a": 14.932, "b": 7.771, "c": 9.49}, "sites": [["Y", "8e", 0.2076, 0, 0], ["H", "16h", 0.1001, 0.3954, 0.0042], ["C", "8f", 0, 0.099, 0.0069], ["C", "8g", 0.2241, 0.8071, 0.25], ["O", "8e", 0.3638, 0, 0], ["O", "8g", 0.1784, 0.9485, 0.25], ["O", "16h", 0.075, 0.171, 0.0118], ["O", "16h", 0.2468, 0.2548, 0.6309]], "relaxed_in": "r²SCAN+rVV10", "starting_structure": "a calculated one from the Materials Project"}, "values": {"has_imaginary_modes": true, "most_imaginary_frequency_cm-1": -61, "most_imaginary_at": "q = (1, 0, 0)", "highest_frequency_cm-1": 3584, "optical_frequencies_at_gamma_cm-1": [-60, -57, 45, 70, 76, 79, 81, 89, 105, 112, 114, 121, 137, 143, 144, 155, 156, 159, 162, 166, 167, 168, 169, 177, 179, 181, 184, 193, 199, 202, 202, 203, 207, 230, 231, 235, 237, 238, 246, 249, 259, 259, 259, 265, 278, 281, 284, 284, 293, 297, 298, 312, 318, 336, 342, 352, 355, 362, 363, 416, 418, 456, 466, 501, 522, 523, 527, 557, 612, 612, 622, 687, 687, 692, 700, 703, 704, 708, 715, 747, 747, 749, 758, 761, 777, 784, 784, 822, 823, 830, 830, 835, 835, 851, 853, 923, 924, 1112, 1114, 1128, 1128, 1358, 1360, 1423, 1444, 1477, 1477, 1479, 1490, 1520, 1525, 1553, 1562, 1564, 1614, 1629, 1643, 1651, 1652, 1679, 1696, 3455, 3459, 3472, 3477, 3514, 3515, 3528, 3531], "highest_longitudinal_frequency_at_gamma_cm-1": 3582, "frequencies_at_zone_boundary_cm-1": {"q = (1, 0, 0)": [-61, -56, 8, 47, 59, 72, 77, 89, 98, 103, 113, 116, 121, 122, 122, 126, 126, 130, 138, 138, 149, 152, 155, 159, 160, 162, 177, 178, 180, 187, 194, 199, 200, 203, 225, 230, 232, 241, 241, 242, 245, 252, 254, 255, 259, 263, 269, 274, 278, 282, 284, 291, 291, 293, 312, 316, 342, 344, 349, 352, 362, 381, 422, 422, 456, 466, 501, 524, 526, 537, 558, 611, 612, 612, 688, 691, 692, 695, 697, 702, 714, 718, 747, 748, 749, 760, 761, 777, 783, 785, 820, 823, 829, 830, 836, 838, 851, 853, 923, 924, 1112, 1114, 1128, 1128, 1357, 1361, 1421, 1443, 1477, 1478, 1493, 1499, 1520, 1525, 1560, 1565, 1568, 1580, 1624, 1631, 1646, 1650, 1714, 1761, 3454, 3467, 3477, 3485, 3514, 3515, 3528, 3531], "q = (0, 0, 1/2)": [-59, -59, 20, 20, 59, 59, 72, 72, 90, 90, 107, 107, 108, 108, 139, 139, 145, 145, 159, 159, 161, 161, 168, 168, 171, 171, 180, 180, 183, 183, 186, 186, 196, 196, 213, 213, 223, 223, 237, 237, 238, 238, 258, 258, 266, 266, 281, 281, 290, 290, 292, 292, 307, 307, 315, 315, 338, 338, 358, 358, 359, 359, 417, 417, 462, 462, 514, 514, 522, 522, 612, 612, 612, 612, 688, 688, 696, 696, 704, 704, 709, 709, 748, 748, 753, 753, 774, 774, 781, 781, 822, 822, 830, 830, 835, 835, 852, 852, 924, 924, 1120, 1120, 1121, 1121, 1359, 1359, 1433, 1433, 1478, 1478, 1481, 1481, 1542, 1542, 1563, 1563, 1614, 1614, 1636, 1636, 1652, 1652, 1687, 1687, 3457, 3457, 3475, 3475, 3514, 3514, 3529, 3529], "q = (1, 0, 1/2)": [-58, -58, 68, 68, 73, 73, 81, 81, 109, 109, 117, 117, 124, 124, 126, 126, 130, 130, 130, 130, 156, 156, 158, 158, 167, 167, 177, 177, 184, 184, 187, 187, 212, 212, 215, 215, 229, 229, 243, 243, 248, 248, 260, 260, 263, 263, 279, 279, 282, 282, 286, 286, 306, 306, 314, 314, 330, 330, 349, 349, 370, 370, 422, 422, 462, 462, 523, 523, 525, 525, 589, 589, 612, 612, 689, 689, 694, 694, 707, 707, 708, 708, 749, 749, 755, 755, 772, 772, 782, 782, 822, 822, 830, 830, 837, 837, 852, 852, 924, 924, 1120, 1120, 1121, 1121, 1359, 1359, 1430, 1430, 1478, 1478, 1491, 1491, 1547, 1547, 1559, 1559, 1567, 1567, 1628, 1628, 1648, 1648, 1732, 1732, 3459, 3459, 3481, 3481, 3515, 3515, 3529, 3529], "q = (1/2, 1/2, 0)": [-22, -22, 20, 25, 57, 80, 81, 87, 89, 90, 99, 108, 115, 126, 126, 128, 134, 141, 141, 146, 150, 160, 163, 163, 166, 172, 175, 183, 192, 193, 195, 197, 198, 210, 215, 219, 219, 225, 236, 241, 242, 246, 247, 256, 258, 262, 266, 270, 279, 284, 291, 292, 297, 298, 313, 318, 337, 342, 362, 364, 364, 364, 418, 420, 475, 481, 501, 519, 520, 530, 540, 599, 613, 614, 689, 694, 694, 701, 702, 704, 705, 719, 749, 758, 763, 768, 769, 780, 784, 786, 805, 810, 832, 833, 833, 835, 851, 853, 929, 930, 1113, 1114, 1128, 1128, 1360, 1368, 1455, 1468, 1475, 1478, 1478, 1483, 1523, 1523, 1560, 1562, 1575, 1580, 1623, 1628, 1669, 1679, 1682, 1689, 3455, 3461, 3462, 3469, 3514, 3515, 3554, 3577], "q = (1/2, 1/2, 1/2)": [9, 9, 13, 13, 67, 67, 80, 80, 96, 96, 109, 109, 123, 123, 130, 130, 137, 137, 146, 146, 158, 158, 167, 167, 171, 171, 178, 178, 183, 183, 199, 199, 201, 201, 219, 219, 227, 227, 240, 240, 254, 254, 259, 259, 269, 269, 272, 272, 279, 279, 287, 287, 289, 289, 318, 318, 324, 324, 360, 360, 363, 363, 419, 419, 478, 478, 517, 517, 520, 520, 573, 573, 614, 614, 695, 695, 698, 698, 699, 699, 711, 711, 752, 752, 768, 768, 777, 777, 782, 782, 807, 807, 832, 832, 834, 834, 853, 853, 930, 930, 1121, 1121, 1121, 1121, 1363, 1363, 1459, 1459, 1467, 1467, 1479, 1479, 1556, 1556, 1561, 1561, 1562, 1562, 1625, 1625, 1677, 1677, 1681, 1681, 3458, 3458, 3464, 3464, 3515, 3515, 3563, 3563]}, "dispersion_cm-1": {"(ζ, 0, 0)": {"ζ = 0": [-60, -57, 0, 0, 0, 45, 70, 76, 79, 81, 89, 105, 112, 114, 121, 137, 143, "…", 3477, 3514, 3515, 3528, 3531], "ζ = 1/2*": [-61, -57, 6, 29, 63, 65, 71, 76, 81, 87, 98, 106, 110, 112, 130, "…", 3482, 3514, 3515, 3528, 3531], "ζ = 1": [-61, -56, 8, 47, 59, 72, 77, 89, 98, 103, 113, 116, 121, 122, 122, "…", 3485, 3514, 3515, 3528, 3531]}, "(0, ζ, 0)": {"ζ = 0": [-60, -57, 0, 0, 0, 45, 70, 76, 79, 81, 89, 105, 112, 114, 121, 137, 143, "…", 3477, 3514, 3515, 3528, 3582], "ζ = 1/2*": [-22, -22, 22, 23, 65, 79, 81, 87, 93, 94, 98, 103, 106, 127, 128, "…", 3469, 3514, 3515, 3554, 3578], "ζ = 1": [-61, -56, 8, 47, 59, 72, 77, 89, 98, 103, 113, 116, 121, 122, 122, "…", 3485, 3514, 3515, 3528, 3531]}, "(0, 0, ζ)": {"ζ = 0": [-60, -57, 0, 0, 0, 45, 73, 76, 79, 81, 89, 105, 112, 117, 121, 137, 143, "…", 3477, 3514, 3515, 3528, 3531], "ζ = 1/4*": [-60, -58, 7, 32, 35, 58, 75, 75, 79, 90, 90, 104, 111, 120, 128, 140, 142, "…", 3476, 3514, 3515, 3529, 3530], "ζ = 1/2": [-59, -59, 20, 20, 59, 59, 72, 72, 90, 90, 107, 107, 108, 108, 139, 139, 145, 145, 159, 159, 161, 161, 168, 168, 171, 171, 180, 180, 183, 183, "…", 1687, 1687, 3457, 3457, 3475, 3475, 3515, 3515, 3529, 3529]}}, "density_of_states": {"bin_width_cm-1": 200, "percent_of_modes": [23, 22, 7, 14, 8, 3, 2, 9, 5, 0, 0, 0, 0, 0, 0, 0, 0, 6], "percent_imaginary": 1.5}, "mean_frequency_cm-1": null, "zero_point_energy_meV_per_atom": null, "vibrational_entropy_J_per_K_mol_atoms": null, "isochoric_heat_capacity_J_per_K_mol_atoms": null}, "ground_state": {"method": "r²SCAN+rVV10", "program": "our DFT code", "energy_above_hull_meV_per_atom": 4, "magnetic_order": "none"}, "notes_on_the_results": {"notes": ["There are imaginary modes at 5 of the 6 wavevectors that were calculated. The lowest calculated mode is 61i cm⁻¹ at the zone-boundary point q = (1, 0, 0). It has 97% of its kinetic energy on O, and moves the atoms mostly along c. O moves furthest. So the crystal would distort at 0 K, unless zero-point motion prevents it. Heat can make such a structure stable, which harmonic phonons can't show.", "The sums over the modes don't count as values, since they need every mode to be real. With every imaginary mode, which is 1.5% of all, taken as a real one of the same size, the sums over the zone give a mean frequency of 774 cm⁻¹, a zero-point energy of 144.0 meV per atom, and at 298 K an entropy of 15.7 and a heat capacity of 14.0 J/(K·mol of atoms). The lowest gap in the spectrum runs from 381 to 416 cm⁻¹.", "The remaining notes are on the crystal's structure and ground state.", "The crystal's relaxation began in space group C222_1 with 44 atoms in the primitive cell, and ended within 0.03 Å of the higher symmetry of space group Cmcm."]}, "run_times": {"this_property": ["Our DFT code, r²SCAN+rVV10 single point, 162 runs: from 9 s (44 atoms, 32 k-points) to 1.7 min (88 atoms, 16 k-points) on 16 vCPUs, summing to 61 min.", "Our DFT code, r²SCAN DFPT permittivity and Born charges with their ground state (44 atoms, 3×3×3 k-mesh, further k-points of its own for the field's response): 25 s on 16 vCPUs (AMD EPYC).", "phonopy, phonon spectrum and thermal properties from given force constants (44 atoms): 34 s on 4 vCPUs (Intel Xeon).", "phonopy, phonon density of states from given force constants (44 atoms): 5 s on 4 vCPUs (Intel Xeon).", "phonopy, phonon dispersion from given force constants (44 atoms): 3 s on 4 vCPUs (Intel Xeon).", "Together these used 16 vCPU-hours."]}}